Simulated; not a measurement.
{"formula": "Sr2ScInTe5", "space_group": "Cmc2_1", "property": "effective masses", "method": {"name": "r²SCAN+rVV10 without spin–orbit coupling or phonons, as the bare bands' conductivity masses, averaged over each edge's carriers at 300 K", "program": "The DFT code and BoltzTraP2 26.3.1", "known_error": "In our tests against HSE06 with spin–orbit coupling, r²SCAN's mean masses were 8% off for the electrons of 12 semiconductors and 13% off for the holes of nine, which were mostly too light."}, "notes": ["A carrier's mass is the harmonic mean over directions.", "The distance to the next band is the least at one k-point, among the states within 0.1 eV of the edge.", "Spin–orbit coupling on its heavy atoms can change the masses markedly.", "Coordinates of k are in the reciprocal axes of the conventional cell.", "The remaining notes are on the crystal's structure and ground state.", "Without spin–orbit coupling, a narrow gap in r²SCAN+rVV10 of a compound of Sb, Te, Hg or Tl can be too wide as well as too narrow.", "With spin–orbit coupling a gap in r²SCAN+rVV10 is usually too narrow, so it needn't be nearer the real one than the gap without."], "structure": {"cell": {"a": 4.373, "b": 19.558, "c": 13.85}, "sites": [["Sr", "4a", 0, 0.1176, 0], ["Sr", "4a", 0, 0.1326, 0.3646], ["Sc", "4a", 0, 0.2113, 0.6581], ["In", "4a", 0, 0.4434, 0.2416], ["Te", "4a", 0, 0.0531, 0.6191], ["Te", "4a", 0, 0.2879, 0.0173], ["Te", "4a", 0, 0.3057, 0.3093], ["Te", "4a", 0, 0.3569, 0.6787], ["Te", "4a", 0, 0.495, 0.9165]], "relaxed_in": "r²SCAN+rVV10", "starting_structure": "a calculated one from the Alexandria database"}, "values": {"electron_mass_mₑ": 0.4, "electron_masses_by_direction_mₑ": {"along a": 0.22, "along c": 0.4, "along b": 1.9}, "electron_density_of_states_mass_mₑ": 0.51, "effective_density_of_conduction_states_at_300_K_per_cm3": 9.1e+18, "conduction_bottom_at": "zone-boundary point k = (0, 1, 0)", "distance_to_the_next_conduction_band_eV": 0.1, "hole_mass_mₑ": 0.83, "hole_masses_by_direction_mₑ": {"along c": 0.67, "along a": 0.85, "along b": 1.1}, "hole_density_of_states_mass_mₑ": 0.88, "effective_density_of_valence_states_at_300_K_per_cm3": 2.1e+19, "valence_top_at": "Γ", "distance_to_the_next_valence_band_eV": 0.0}, "ground_state": {"method": "r²SCAN+rVV10", "program": "dft", "energy_above_hull_meV_per_atom": 27, "magnetic_order": "none"}, "run_times": {"this_property": ["r²SCAN+rVV10 single point with band energies, 6 runs (18 atoms, 20 k-points): from 21 s (bands at 28 k-points) to 2.9 min (bands at 320 k-points) on 16 vCPUs (AMD EPYC), summing to 9.8 min.", "BoltzTraP2, band interpolation and Boltzmann transport (18 atoms, 8 bands, 487 irreducible k-points): 15 s on 4 vCPUs (AMD EPYC).", "Together these used 2.6 vCPU-hours."]}}